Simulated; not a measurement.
{"capacitor": "A film of tetragonal (P4mm) BaTiO₃ (001), 11 cation planes thick, ending in BaO, at the polar bulk's lattice, between O-ended IrO₂(110) electrodes", "model": "It's a periodic stack at 0 K, which starts as one domain with abrupt, coherent interfaces, though the search may move their outermost anions. One slab of the electrode joins the film's top to the next image's bottom, which shorts the capacitor. The cell's area is 78.6 Å², each plane has 5 of the film's cations, and the electrodes are strained onto it. All but three planes at each face of the film move sideways as one, so in its middle the octahedra can't tilt, nor the film polarise in its plane.", "method": "Plane-wave PAW DFT in VASP 6.6.1 at 520 eV, with 2 irreducible k-points, Gaussian smearing of 0.15 eV and no spin. For each face the learned potential PET-MAD proposed structures, from a basin-hopping search of the registry and the outermost atoms' places, at one orientation of the electrode. Where it found several low ones, they were ranked by three DFT steps each, in a film of 9 cation planes whose middle was held as in the bulk. The whole stack's atoms and its third cell vector were then relaxed in r²SCAN+rVV10, with PET-MAD proposing the steps. Every other method is a single point on that structure. A barrier is the distance from the Fermi level to the film's band edge, extrapolated to its outermost cations along the straight line of the electrostatic potential at its middle's atoms, whose slope is the field. In a polar (001) fluorite that line is fitted with a tail from each face, which falls to 31% a plane, so its field is the one that the middle would have without the faces' distortions. r²SCAN+rVV10's edges are those of a crystal that repeats the film's middle, on a Γ-centred mesh and without spin–orbit coupling. Each other method's edges are those, moved by its difference from r²SCAN+rVV10 in the bulk. r²SCAN+rVV10, PBEsol, LDA and RPBE, whose gaps are too small, are each self-consistent in the whole stack. The values with HSE06's edges keep r²SCAN+rVV10's potential and Fermi level in the stack. The polarisation is the Berry phase of the crystal that repeats the middle, and the displacement field adds the electrons' response to the film's field, by PBEsol's optical permittivity. A layer's offset is null where it lacks a fifth or more of the bulk's anions. A contact is a pair within 1.2 times the sum of its covalent radii, and isn't a bond where anions lie between two metals.", "known_errors": "These ideal interfaces miss our marks against measured ones, which are rough, oxidised and full of defects. Our 52 barriers with HSE06's edges are a mean of 0.6 eV (28%) off, counting three that we couldn't calculate as wholly wrong, and their changes between electrodes 0.47 eV (94%), with 71% of signs right. In GaN the Fermi level always came out too near the valence band, by up to 1.2 eV. In our own tests, HSE06 in the whole stack differed from its edges alone by a mean of 0.15 eV, and by up to 0.7 (25%). An electrode twice as thick moved two stacks' barriers by up to 0.07 eV (3%), and Quantum ESPRESSO matched VASP's PBEsol barriers to a mean of 0.01 eV (under 1%). The barriers' changes on switching also miss our mark. Eight are a mean of 0.7 eV (130%) from measured ones, which is worse than guessing no change. SrRuO₃'s screening length on BaTiO₃ is 2.1 and 3.4 times two measured ones. An electrode twice as thick moved two stacks' changes by 0.05 eV (14 and 10%). Faces of nearly the same energy can have very different barriers, and the search can miss a lower one. Between HfO₂, Hf₀.₅Zr₀.₅O₂ and ZrO₂ on one electrode, beyond the usual shift between those films, 30% of the barriers differed by over 0.25 eV (14% of their mean), and the worst by 2.5 eV, which can reverse the change on switching. So such a difference may come from the face that was found, and not from the film or electrode.", "numerical_checks": "The relaxation took 13 DFT points, and left a largest force of 0.009 eV/Å. A single point with spin ended with moments of up to 0.40 µB, on Ir, and an energy 0.101 eV a cell lower.", "doubts": ["Some of these results are doubtful; see the notes after them."], "the_film's_bulk": {"lattice": "stress-free", "atoms_in_its_cell": 5, "that_cell's_r²SCAN+rVV10_edges_A": [3.965, 3.965, 4.061], "angles_deg": [90.0, 90.0, 90.0], "gaps_eV": {"r²SCAN+rVV10": 2.23, "PBEsol": 1.83, "LDA": 1.78, "RPBE": 1.91, "TASK": 2.62, "HSE06": 3.33}, "the_polar_phase's_r²SCAN+rVV10_polarisation_across_the_film_uC_per_cm2": 34.4, "its_PBEsol_optical_permittivity": 5.65}, "the_electrodes": {"crystal": "rutile IrO₂", "face": "O-ended IrO₂(110)", "r²SCAN+rVV10_bulk_a_b_c_A": [4.493, 4.493, 3.176], "principal_strains_to_fit_the_film_percent": [-1.3, -1.3], "atomic_planes": 9, "atoms_in_its_first_plane": {"O": 4}}, "polarised_upwards": {"outcome": "Its middle is no longer one crystal: its layers differ, or its cells side by side do, as in domains. So no barrier or polarisation is given.", "between_the_outermost_cation_planes_A": 20.54, "r²SCAN+rVV10_cation_planes_from_the_bottom": {"height_A": [0.0, 2.25, 4.22, 6.3, 8.27, 10.33, 12.3, 14.37, 16.37, 18.44, 20.54], "cations'_offset_above_their_layer's_anions_A": [0.53, 0.18, 0.05, 0.1, 0.08, 0.1, 0.09, 0.09, 0.12, 0.05, -0.01], "that_offset_in_the_bulk_A": [0.13, 0.14, 0.13, 0.14, 0.13, 0.14, 0.13, 0.14, 0.13, 0.14, 0.13], "states_at_the_Fermi_level_per_eV_and_cation": [0.028, 0.0027, 0.00016, 8.5e-05, 2.8e-06, 1.6e-05, 2e-06, 0.00017, 0.00015, 0.0035, 0.019], "cations'_mean_Bader_charge_e": [1.58, 2.23, 1.56, 2.29, 1.56, 2.29, 1.56, 2.29, 1.56, 2.25, 1.59]}, "r²SCAN+rVV10_interfaces": {"bottom": {"outermost_cations_to_the_electrode's_first_plane_A": 1.97, "that_plane's_buckling_A": 0.07, "outermost_non-metals'_heights_beyond_those_cations_A": {"O": [-0.34, -0.33, 0.96, 1.11, 1.26]}, "contacts_from_the_film_to_the_electrode": [{"pair": "O–Ir", "per_nm2": 3.8, "shortest_and_mean_A": [1.92, 1.95]}, {"pair": "Ba–O", "per_nm2": 11.4, "shortest_and_mean_A": [2.52, 2.81]}, {"pair": "Ba–Ir", "per_nm2": 15.3, "shortest_and_mean_A": [3.32, 3.71]}], "this_face_has_reacted": "The electrode took 3 of the film's O in each cell, against 5 of its cations in a plane.", "Bader_charge_of_the_electrode's_nearer_half_e_per_nm2": -0.84, "outermost_non-metals'_mean_Bader_charges_e": {"O": -1.1}, "search": "PET-MAD relaxed 192 structures, and DFT tried 4. In J/m² over the chosen one they had 0.00, 0.16, 0.11, 0.13 in r²SCAN+rVV10, roughly, and 0.00, 0.06, 0.07, 0.11 on PET-MAD."}, "top": {"outermost_cations_to_the_electrode's_first_plane_A": 2.0, "that_plane's_buckling_A": 0.04, "outermost_non-metals'_heights_beyond_those_cations_A": {"O": [-0.3, -0.28, -0.25, -0.21, 1.07]}, "contacts_from_the_film_to_the_electrode": [{"pair": "O–Ir", "per_nm2": 1.3, "shortest_and_mean_A": [1.97, 1.97]}, {"pair": "Ba–O", "per_nm2": 12.7, "shortest_and_mean_A": [2.55, 2.92]}, {"pair": "Ba–Ir", "per_nm2": 14.0, "shortest_and_mean_A": [3.33, 3.76]}], "this_face_has_reacted": "The electrode took 1 of the film's O in each cell, against 5 of its cations in a plane.", "Bader_charge_of_the_electrode's_nearer_half_e_per_nm2": -1.83, "outermost_non-metals'_mean_Bader_charges_e": {"O": -1.17}, "search": "PET-MAD relaxed 192 structures, and DFT tried 4. In J/m² over the chosen one they had 0.00, 0.05, 0.05, 0.17 in r²SCAN+rVV10, roughly, and 0.00, 0.03, 0.03, 0.11 on PET-MAD."}}, "r²SCAN+rVV10_structure": {"formula": "O128Ba30Ti25Ir24", "cell_A": [[3.965, 7.93, 0.0], [-7.93, 3.965, 0.0], [1.017, -5.044, 33.34]], "only_these_atoms_are_printed": "those from 0.7 Å inside the outermost cations' planes to 3.7 Å outside", "atoms_x_y_z_A": "O -1.14 6.26 -3.41; Ir -0.05 7.89 -3.32; Ir -3.54 3.44 -3.23; Ir -0.56 4.44 -3.22; O -2.95 1.61 -3.22; Ir -2.54 10.38 -3.19; O -1.91 8.54 -3.18; Ir 2.42 5.43 -3.16; O 1.78 7.27 -3.14; O -4.14 5.28 -3.13; Ir -2.98 6.89 -3.11; Ir -1.10 1.00 -3.01; O -7.15 4.29 -3.00; O 0.07 2.62 -2.97; O -4.86 7.56 -2.95; Ir -6.00 5.93 -2.95; O -5.01 2.92 -2.00; O -2.05 3.94 -1.98; O 0.86 5.06 -1.97; O -4.01 9.88 -1.93; O -2.53 6.62 -1.26; O -1.48 1.19 -1.11; O -5.95 5.87 -0.96; Ba 0.02 3.65 -0.05; Ba -4.13 7.99 -0.01; Ba -3.96 4.02 0.01; Ba -3.75 11.67 0.01; Ba 0.05 7.82 0.03; O -1.90 9.72 0.33; O 2.00 5.97 0.34; O -1.91 5.93 20.23; O 1.99 5.68 20.26; O -5.94 5.97 20.28; O -1.96 9.68 20.32; Ba -3.88 11.81 20.47; Ba -4.00 3.81 20.53; Ba -3.90 7.73 20.53; Ba -0.10 3.93 20.55; Ba 0.17 7.80 20.59; O -2.14 2.10 21.61; O -0.15 6.01 22.51; O -6.09 4.06 22.55; O -3.19 5.19 22.55; O 2.82 7.03 22.55; Ir -2.16 2.10 23.58; O 0.68 8.40 23.59; O -0.28 1.47 23.62; O -1.04 3.75 23.66; O -2.27 7.44 23.69; O -4.02 2.76 23.69; O -5.25 6.45 23.73; Ir -1.67 5.60 23.75; Ir 1.32 6.56 23.76; O 1.94 4.73 23.78; Ir -3.63 11.53 23.78; Ir -4.63 4.62 23.79; O -3.03 9.70 23.82; Ir 0.80 3.10 23.84; Ir -1.17 9.08 23.86; Ir -4.15 8.08 23.91"}}, "notes_on_the_results": {"doubts": ["In this stack, the film didn't keep its starting state throughout. Its middle is no longer one crystal: its layers differ, or its cells side by side do, as in domains. So no barrier or polarisation is given.", "In this stack, the bottom face reacted in the search and isn't abrupt, as the electrode took 3 of the film's O in each cell, against 5 of its cations in a plane.", "In this stack, the top face reacted in the search and isn't abrupt, as the electrode took 1 of the film's O in each cell, against 5 of its cations in a plane."]}, "run_times": ["r²SCAN+rVV10 relaxation of the film's bulk crystal in VASP (5 atoms): 494 s on 32 vCPUs (AMD EPYC).", "r²SCAN+rVV10, PBEsol, LDA, RPBE, TASK band edges of the film's bulk crystal in VASP (5 atoms): 51 s on 32 vCPUs (AMD EPYC).", "HSE06 band edges of the film's bulk crystal in VASP (5 atoms): 881 s on 32 vCPUs (AMD EPYC).", "r²SCAN+rVV10 Berry phases and PBEsol optical permittivity of the film's bulk crystal in VASP (5 atoms): 1,003 s on 32 vCPUs (AMD EPYC).", "r²SCAN+rVV10 relaxation of an electrode's bulk crystal in VASP (6 atoms): 997 s on 16 vCPUs (AMD EPYC).", "search for an interface's structure with the learned potential PET-MAD, 2 runs (157 atoms): 886 to 934 s each on 32 vCPUs (Intel Xeon).", "first relaxation of a capacitor with the learned potential PET-MAD, 8 runs (182 to 207 atoms): 25 to 43 s each on 8 vCPUs (AMD EPYC).", "r²SCAN+rVV10 relaxation of a capacitor in VASP, with steps from PET-MAD, 10 runs (182 to 207 atoms): 2,010 to 8,959 s each on 32 vCPUs (AMD EPYC, Intel Xeon).", "r²SCAN+rVV10 single point of a capacitor in VASP, with Bader charges by critic2 (207 atoms): 1,653 s on 32 vCPUs (Intel Xeon).", "PBEsol, LDA, RPBE single points of a capacitor in VASP (207 atoms): 2,228 s on 32 vCPUs (AMD EPYC).", "PBEsol single point of a capacitor in VASP (207 atoms): 1,422 s on 32 vCPUs (Intel Xeon).", "r²SCAN+rVV10 single point of a capacitor with spin in VASP (207 atoms): 5,071 s on 32 vCPUs (AMD EPYC).", "TASK single point of a capacitor in VASP (207 atoms): 1,687 s on 32 vCPUs (Intel Xeon).", "r²SCAN+rVV10 band edges and Berry phase of a crystal that repeats the film's middle in VASP (5 atoms): 315 s on 32 vCPUs (AMD EPYC)."]}